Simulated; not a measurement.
{"formula": "Rb4CuAuAs2", "space_group": "C2/m", "property": "Mössbauer parameters", "of": {"nucleus": "197Au"}, "method": {"name": "r²SCAN+rVV10", "program": "dft", "known_error": "Those of linear gold(I) were 11 to 38% too small, and those of square-planar gold(III) up to 1.9 mm/s off, most of all where the measured one is near zero."}, "notes": ["Spin–orbit coupling is left out, which can move the gradients at and beside Au. In our tests it moved some heavy elements' by next to nothing, and Bi's in Bi₂Se₃ by over half.", "The line was fitted to shifts from −1.47 to +2.45 mm/s, so one outside that range may be further off.", "The remaining notes are on the crystal's structure and ground state.", "The gap in r²SCAN+rVV10 is typically 20 to 30% too narrow, by our tests."], "structure": {"cell": {"a": 7.738, "b": 10.397, "c": 6.127, "beta": 91.32}, "sites": [["Rb", "8j", 0.1484, 0.3304, 0.2534], ["Cu", "2a", 0, 0, 0], ["Au", "2c", 0, 0, 0.5], ["As", "4i", 0.2408, 0, 0.2342]], "relaxed_in": "r²SCAN+rVV10", "starting_structure": "a calculated one from the Open Quantum Materials Database"}, "values": {"sites": {"Au": {"isomer_shift_mm_per_s": null, "quadrupole_splitting_mm_per_s": -5.62, "Vzz_1e21_V_per_m2": -53.0, "asymmetry": 0.04, "Vzz_axis": "towards a neighbouring As"}}}, "ground_state": {"method": "r²SCAN+rVV10", "program": "dft", "energy_above_hull_meV_per_atom": 0, "magnetic_order": "none"}, "notes_on_the_results": {"notes": ["The parameters are for atoms at rest. Velocities are for the γ ray of 77.3 keV. The splitting has the sign of eQVzz, for the ground level's tabulated quadrupole moment Q of +547 mb (Stone, IAEA, INDC(NDS)-0833, 2021).", "At Au the isomer shift comes out as +3.85 mm/s.", "By Löwdin's projections in the DFT code, Au's d orbitals hold 9.75 electrons, and dxy + dx²−y² − (dxz + dyz)/2 − dz² is +0.18, with z along the axis of Vzz. These counts move charge from anions to cations, so they compare only between sites with like neighbours, and to about 0.03 electron. A positive imbalance makes Vzz more positive, but uneven p orbitals, which aren't counted, often outweigh it.", "The isomer shift is against a source in Pt, from the density at the nucleus by a straight line that is fitted to the measured shifts of 12 sites. It misses those by nearly a fifth of their range, so the shift isn't given as a value."]}, "run_times": {"this_property": ["r²SCAN+rVV10 single point with electric field gradients (8 atoms, 150 k-points): 32 s on 4 vCPUs (Intel Xeon).", "r²SCAN+rVV10 single point (8 atoms, 150 k-points): 44 s on 4 vCPUs (Intel Xeon).", "Together these used 5.1 vCPU-minutes."]}}